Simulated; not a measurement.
{"formula": "K2Mg5Sn3", "space_group": "I4/mmm", "property": "orbital make-up of the electronic states", "method": {"name": "r²SCAN, with Löwdin's projections of the states", "program": "our DFT code", "known_error": "In our tests on 61 crystals, our DFT code and VASP agreed within 0.05 eV on a centre and 1 point on a share nine times in ten, but another choice of orbitals often changes a share by 10 to 60% of itself, and typically moves a centre by 0.1 eV, or by 0.3 for an early metal's d and 0.7 for a metal's p."}, "notes": ["Our DFT code projects the states on free atoms' orbitals, made orthogonal by Löwdin's method, and our own script averages over energy, so counts and shares are approximate.", "A shell's centre is the mean energy of the middle 80% of its filled states, over all its element's atoms, and its marks are the means around their 10% and 90% points. Its count includes its share of the bonds, so a formally empty shell has one too.", "Energies are from the Fermi level, and states are counted down to −17 eV. A shell may have gaps between its marks, so its centre is a mean and needn't be a level. Weight in a distant band can pull a mark far out, and the centre too.", "Densities of states are of both spins, and are converged to about 5%, except beside narrow peaks and in dips. Those at the Fermi level are averaged over about 0.1 eV, so beside a steep edge they take in its tail.", "The empty d shell of K isn't projected on, though those of Ca, Sr and Ba are. So the other atoms' figures take in part of that weight, and can read up to about a fifth higher than they would beside one of those three.", "The rest of the states lies in shells that aren't named, such as most elements' outer s, or in no orbital, as between the atoms. Most metals' empty p shells aren't projected on, so their neighbours' counts and shares take in part of that weight.", "These states are calculated without spin–orbit coupling, which would split Sn 5p."], "structure": {"cell": {"a": 4.965, "c": 23.402}, "sites": [["K", "4e", 0, 0, 0.3012], ["Mg", "2a", 0, 0, 0], ["Mg", "8g", 0, 0.5, 0.0798], ["Sn", "2b", 0, 0, 0.5], ["Sn", "4e", 0, 0, 0.1411]], "relaxed_in": "r²SCAN", "starting_structure": "a calculated one from the Materials Project"}, "values": {"filled_shells": {"K 3p": {"electrons_per_atom": 6.0, "centre_eV": -15.37, "lower_mark_eV": -15.4, "upper_mark_eV": -15.3}, "Sn 5s": {"electrons_per_atom": 1.7, "centre_eV": -7.23, "lower_mark_eV": -8.4, "upper_mark_eV": -3.5}, "Sn 5p": {"electrons_per_atom": 4.3, "centre_eV": -1.96, "lower_mark_eV": -4.1, "upper_mark_eV": -0.5}}, "states_at_the_fermi_level_per_eV_per_atom": 0.29, "mean_states_per_eV_per_atom_in_ranges_from_the_fermi_level": {"−1.5 to 0 eV": 0.41, "−0.3 to 0 eV": 0.28, "0 to 0.3 eV": 0.15, "0 to 1.5 eV": 0.24}, "shares_at_the_fermi_level_percent": {"Sn 5p": 71, "Sn 5s": 1, "the rest": 28}, "states_at_the_fermi_level_per_eV_per_atom_of_its_element": {"Sn 5s": 0.008, "Sn 5p": 0.69}}, "ground_state": {"method": "r²SCAN", "program": "our DFT code", "energy_above_hull_meV_per_atom": 0, "magnetic_order": "none"}, "notes_on_the_results": {"notes": ["Within 1.5 eV of the Fermi level the density of states, per eV and atom and averaged over about 0.1 eV, is highest (0.60) at −1.00 eV. It stays above half of that from −2.63 to −0.53 eV, which reaches beyond those 1.5 eV. Within 1.5 eV of the Fermi level it is lowest (0.11) at +1.10 eV."]}, "run_times": {"this_property": ["Our DFT code, r²SCAN single point with density of states (10 atoms, 8×8×8 k-mesh, 14×14×14 k-mesh for the density of states): 26 s on 16 vCPUs (AMD EPYC)."]}}